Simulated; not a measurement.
{"property": "core-level binding energies and their shifts (XPS)", "surface": "AlN(0001), with three F for every four top Al atoms", "species": "TiCl4 (titanium tetrachloride), adsorbed whole. Its Ti is bonded to 2 F of the surface; 2 of its Cl are each bonded to 1 Al of the surface. Within the slab 6 Al–F bonds opened and 1 Al–F bond formed.", "structure_from": "r²SCAN+rVV10 in our DFT code relaxed it, after a search with a learned potential. It's a structure in which the adsorbate stays whole, but not the lowest. In that functional it lies at -2.75 eV from the clean slab and the free adsorbate.", "series": ["Core levels after adsorption of the compounds MCl4 on AlN(0001), with three F for every four top Al atoms, changing the central atom M", "Core levels after adsorption of TiCl4 on F-ended (0001) faces of semiconductors, changing the compound", "Core levels after adsorption of TiCl4 on AlN(0001), changing how the surface is ended"], "slab": "The slab was cut from the bulk crystal, with 4 bilayers, and H on three in four of the back's N atoms, which fills its bands. The lowest 2 bilayers and those H are held. The top's arrangement is the lowest in DFT of several that annealing with the learned potential PET-MAD-S proposed. Here its cell has 48 N, 48 Al, 9 H, 9 F, Ti and 4 Cl in all, on 1.00 nm², which makes 1.00 of the added species per nm². The slab is undoped, so the field of the crystal's spontaneous polarisation isn't screened by carriers. Its lowest empty level lies at its back, which narrows its gap and can take an adsorbate's electron. In the pattern that was calculated for this cell, two F in three lean into uneven bridges.", "definition": "A binding energy is the energy that takes one electron out of that atom's core shell, with the other electrons relaxed and the nuclei held, as in the main line of an X-ray photoelectron spectrum (XPS). It counts from the clean face's vacuum level, with the substrate's own lines held where they are on the clean face, as spectra are aligned in practice. A measured spectrum counts from the sample's Fermi level, and so lies several eV lower, so it's the distances between the lines here, the substrate's included, that compare with one. A shift is this line less the other, so that a positive one is a higher binding energy. Its initial-state part is the change in the depth of the shell's Kohn–Sham level without a hole, and its final-state part is the rest, which is negative where the hole is better screened. Satellites, multiplets and vibrations are left out.", "method": "Plane-wave PAW DFT in VASP 6.6.1, in r²SCAN, HSE06 and PBEsol, all on that one structure, with a cutoff of 450 eV, real-space projectors, Gaussian smearing of 0.05 eV, the Γ point, and the Coulomb kernel cut off across the vacuum. The PAW files are N_GW, Al_GW, H, F, Ti_sv and Cl_GW. Each energy is the difference of two self-consistent total energies, with and without the hole (ΔSCF). The hole is spherical and has no spin, and the rest of the core is frozen. The runs have no spin. The electron leaves the slab. Our own classical correction turns the thin slab, with a hole in every cell, into a thick solid with one hole. It treats the hole as a charge in a layered dielectric (after Komsa and Pasquarello, Phys. Rev. Lett. 110, 095505, 2013), whose permittivity is the slab's own answer to a field in r²SCAN. With a hole the bands' fillings are held, with few or no empty bands, so VASP's warnings of too few bands and of their order are expected. The energy is minimised until a step gains under 3 meV, or for at most 16 steps (twice, if those still gain over 30), in PBEsol from the ground state's orbitals, and then in each other functional from the last one's. That aims at the state which grows out of the ground state, though where the hole pulls an empty level down, electrons can drift into it. Charges are Bader's, from critic2, and count the hole's own. They're only a rough guide to a shift, since a hole makes its atom's basin swell, and the border between two atoms of one element moves easily. So a species' gain of Bader electrons overstates what the hole draws from the slab, most of all where its atom is bonded to the surface. A bond here is a distance within about 0.4 Å of the sum of two covalent radii.", "scale": "The calculation gives only differences, so each functional is made to match one measured line of each element, which no shift depends on: Ti 2p3/2 at 453.8 eV from the Fermi level in titanium (as given by the X-Ray Data Booklet), with HSE06 made to match r²SCAN on TiCl4 gas instead; Cl 2p3/2 at 207.39 eV in HCl gas (as given by Beach, 1985); Al 2p3/2 at 72.7 eV from the Fermi level in aluminium (as given by Preobrajenski et al., 2021), with HSE06 made to match r²SCAN on AlCl3 gas instead; F 1s at 694.31 eV in HF gas (as given by Beach, 1985); N 1s at 405.52 eV in NH3 gas (as given by Jana and Herbert, 2023). ", "known_errors": "Our lab check was on OH, water and small molecules on oxides, half of them on TiO₂. r²SCAN missed 14 measured shifts between two lines of one element in one sample by 0.30 eV on average, or 11% of their mean size (HSE06 by 0.31 eV and PBEsol by 0.29 eV), and by 1.1 at most, and had the right sign in 14 of the 14 of 0.2 eV or more. It missed 4 distances between lines of unlike elements by 0.34 eV on average, or 0.16% (HSE06 by 0.26 eV and PBEsol by 0.53 eV), and by 0.5 at most. That met our own marks. It had no case like this one, with such a species on this sort of substrate, so these values' errors may be larger. A transition metal's own line in a compound is less sure: r²SCAN missed 6 measured shifts of Ti, Cr, Fe and Co between gases by 0.45 eV on average, or 18% (HSE06 by 0.30 eV). The scale of Ti and Al is set in a metallic crystal, and carries over to other materials less well. On such scales r²SCAN's binding energies of gases were off from measurements by -0.1 to +0.1 eV for Sn, -1.2 to -0.3 eV for Ti, -1.1 to -0.3 eV for Cr, +0.3 to +0.4 eV for Fe and +0.2 to +0.9 eV for Co (at most 0.3%), and no other element was tested. A distance between such a line and another element's has that error too, and shifts between like compounds should be surer. On the molecules by which we chose the PAW files, r²SCAN's shifts differed on average from those of all-electron PySCF, whose whole core relaxes, by 0.09 eV for Ti (3%; 3 molecules; 0.10 eV in the final-state part alone), 0.09 eV for Cl (3%; 7 molecules; 0.03 eV in the final-state part alone), 0.15 eV for Al (6%; 6 molecules; 0.09 eV in the final-state part alone), 0.03 eV for F (3%; 8 molecules; 0.01 eV in the final-state part alone) and 0.04 eV for N (1%; 8 molecules; 0.02 eV in the final-state part alone). In tests on a few insulators and semiconductors, a line moved by 0.03 eV on average and 0.16 at most with the holes twice as far apart, at the same coverage (21 holes, in PBEsol); by 0.03 eV on average and 0.10 at most with a thicker slab (9 holes, in PBEsol); by 0.01 eV on average and 0.08 at most with a finer k-mesh (15 holes, in PBEsol); by 0.03 eV on average and 0.13 at most with a cutoff of 600 eV and exact projectors (9 holes, in r²SCAN). Between our thin slabs of one compound, the distance of the substrate's own lines from each other varies by up to about 0.4 eV (0.7 in SrTiO₃). No shift of a surface species from a free molecule was checked against measurements, and such a one also has the error of the face's vacuum level. The lines are for this coverage, and include the field of the species in the other cells. In three PBEsol tests outside metals, a quarter of the coverage moved a line by 0.14 to 0.37 eV, or 14 to 27% of the species' change to the vacuum level. A line also depends on its structure: bonds 0.02 Å shorter moved one molecule's Hf 4f by 0.22 eV.", "substrate": {"about": "Its own lines are of a hole on one atom near the clean slab's middle, which is only 5 Å under its outermost atoms, moved by their initial-state shifts to the mean of that element's atoms there.", "doubt": "This polar slab has a field of its own, which tilted the inner levels by about 0.38 eV a bilayer in a PBEsol test of one ending. That lowers the top's lines against the substrate's own by roughly 0.55 eV, which isn't taken out, and can be most of a shift.", "binding_energy_eV": {"Al 2p3/2": {"r²SCAN": 80.04, "HSE06": 80.06, "PBEsol": 79.88}, "N 1s": {"r²SCAN": 403.33, "HSE06": 403.48, "PBEsol": 403.47}}, "standard_deviation_of_those_atoms'_levels_in_r²SCAN_eV": {"Al": 0.25, "N": 0.09}, "electronic_permittivity_in_the_slab's_middle_in_r²SCAN": 4.3, "change_of_the_vacuum_level_from_the_clean_face's_in_r²SCAN_eV": 0.4}, "lines": [{"line": "Ti 2p3/2", "atom": "Ti1", "which_is": "Ti in TiCl4, bonded to 4 Cl, and to 2 F of the surface", "atoms_like_it_with_itself": 1, "bond_lengths_ang": {"Cl": [2.15, 2.16, 2.45, 2.55], "surface F": [2.02, 2.06]}, "height_over_the_clean_face's_outermost_heavy_atom_ang": 1.3, "rerun": "So r²SCAN and HSE06 were run again from r²SCAN's own ground state, which stops sooner, with less of that transfer, and those are the values here. Where a transfer is real, the first value may be the better one. PBEsol's correction for the images takes the new dipole too. At first r²SCAN gave 464.69 eV.", "doubt": "Its energy was slow to settle, probably as electrons drifted into a level that the hole pulls down. So every functional's value may include some or all of that transfer, and a measured line may be split, or lie higher. ", "binding_energy_eV": {"r²SCAN": 464.92, "HSE06": 465.09, "PBEsol": 464.43}, "shifts": [{"from": "free TiCl4's Ti bonded to 4 Cl", "eV": {"r²SCAN": -0.04, "HSE06": 0.13, "PBEsol": -0.12}, "initial-state_part_in_r²SCAN_eV": 1.33, "final-state_part_in_r²SCAN_eV": -1.37}], "in_r²SCAN": {"bader_charge_without_and_with_the_hole_e": [2.13, 1.86], "species'_gain_of_bader_electrons_with_the_hole": 0.32, "correction_for_the_hole's_images_already_included_eV": 3.6}}, {"line": "Cl 2p3/2", "atom": "Cl2", "which_is": "Cl in TiCl4, bonded to Ti, and to Al of the surface", "atoms_like_it_with_itself": 2, "bond_lengths_ang": {"Ti": [2.55], "surface Al": [2.29]}, "height_over_the_clean_face's_outermost_heavy_atom_ang": 0.6, "binding_energy_eV": {"r²SCAN": 205.52, "HSE06": 205.57, "PBEsol": 205.5}, "shifts": [{"from": "free TiCl4's Cl bonded to Ti", "eV": {"r²SCAN": -0.51, "HSE06": -0.49, "PBEsol": -0.53}, "initial-state_part_in_r²SCAN_eV": 0.52, "final-state_part_in_r²SCAN_eV": -1.03}], "in_r²SCAN": {"bader_charge_without_and_with_the_hole_e": [-0.69, 0.01], "species'_gain_of_bader_electrons_with_the_hole": 0.15, "correction_for_the_hole's_images_already_included_eV": 3.45}}, {"line": "Cl 2p3/2", "atom": "Cl3", "which_is": "Cl in TiCl4, bonded to Ti", "atoms_like_it_with_itself": 2, "bond_lengths_ang": {"Ti": [2.16]}, "height_over_the_clean_face's_outermost_heavy_atom_ang": 2.6, "binding_energy_eV": {"r²SCAN": 205.04, "HSE06": 205.12, "PBEsol": 205.06}, "shifts": [{"from": "free TiCl4's Cl bonded to Ti", "eV": {"r²SCAN": -0.99, "HSE06": -0.94, "PBEsol": -0.97}, "initial-state_part_in_r²SCAN_eV": 0.23, "final-state_part_in_r²SCAN_eV": -1.22}], "in_r²SCAN": {"bader_charge_without_and_with_the_hole_e": [-0.4, 0.15], "species'_gain_of_bader_electrons_with_the_hole": 0.19, "correction_for_the_hole's_images_already_included_eV": 3.71}}, {"line": "Al 2p3/2", "atom": "Al4", "which_is": "surface Al bonded to 3 N, and to Cl of the species", "atoms_like_it_with_itself": 2, "bond_lengths_ang": {"N": [1.88, 1.88, 1.88], "species Cl": [2.31]}, "height_over_the_clean_face's_outermost_heavy_atom_ang": -1.7, "binding_energy_eV": {"r²SCAN": 80.31, "HSE06": 80.34, "PBEsol": 80.11}, "shifts": [{"from": "the substrate's own line", "eV": {"r²SCAN": 0.27, "HSE06": 0.28, "PBEsol": 0.23}, "initial-state_part_in_r²SCAN_eV": 0.22, "final-state_part_in_r²SCAN_eV": 0.05}], "in_r²SCAN": {"bader_charge_without_and_with_the_hole_e": [2.39, 2.62], "range_of_the_like_atoms'_initial-state_shifts_from_this_one_eV": [0.0, 0.07], "correction_for_the_hole's_images_already_included_eV": 3.2}}, {"line": "F 1s", "atom": "F5", "which_is": "surface F bonded to Al, and to Ti of the species", "atoms_like_it_with_itself": 2, "bond_lengths_ang": {"Al": [1.72], "species Ti": [2.02]}, "height_over_the_clean_face's_outermost_heavy_atom_ang": -0.2, "binding_energy_eV": {"r²SCAN": 692.25, "HSE06": 692.23, "PBEsol": 692.13}, "in_r²SCAN": {"bader_charge_without_and_with_the_hole_e": [-0.82, -0.05], "correction_for_the_hole's_images_already_included_eV": 3.39}}, {"line": "Al 2p3/2", "atom": "Al6", "which_is": "surface Al bonded to F and 3 N", "atoms_like_it_with_itself": 2, "bond_lengths_ang": {"F": [1.65], "N": [1.9, 1.92, 1.94]}, "height_over_the_clean_face's_outermost_heavy_atom_ang": -1.7, "binding_energy_eV": {"r²SCAN": 79.74, "HSE06": 79.77, "PBEsol": 79.57}, "shifts": [{"from": "the substrate's own line", "eV": {"r²SCAN": -0.3, "HSE06": -0.29, "PBEsol": -0.31}, "initial-state_part_in_r²SCAN_eV": -0.68, "final-state_part_in_r²SCAN_eV": 0.38}], "in_r²SCAN": {"bader_charge_without_and_with_the_hole_e": [2.43, 2.77], "range_of_the_like_atoms'_initial-state_shifts_from_this_one_eV": [0.0, 0.5], "correction_for_the_hole's_images_already_included_eV": 3.17}}, {"line": "Al 2p3/2", "atom": "Al7", "which_is": "surface Al bonded to 3 N and F", "atoms_like_it_with_itself": 1, "bond_lengths_ang": {"N": [1.86, 1.87, 1.91], "F": [1.93]}, "height_over_the_clean_face's_outermost_heavy_atom_ang": -1.8, "binding_energy_eV": {"r²SCAN": 80.91, "HSE06": 80.97, "PBEsol": 80.7}, "shifts": [{"from": "the substrate's own line", "eV": {"r²SCAN": 0.87, "HSE06": 0.91, "PBEsol": 0.82}, "initial-state_part_in_r²SCAN_eV": 0.6, "final-state_part_in_r²SCAN_eV": 0.27}], "in_r²SCAN": {"bader_charge_without_and_with_the_hole_e": [2.42, 2.68], "correction_for_the_hole's_images_already_included_eV": 3.13}}, {"line": "F 1s", "atom": "F8", "which_is": "surface F bonded to Al", "atoms_like_it_with_itself": 4, "bond_lengths_ang": {"Al": [1.65]}, "height_over_the_clean_face's_outermost_heavy_atom_ang": -0.1, "binding_energy_eV": {"r²SCAN": 690.01, "HSE06": 689.95, "PBEsol": 690.0}, "in_r²SCAN": {"bader_charge_without_and_with_the_hole_e": [-0.85, -0.01], "range_of_the_like_atoms'_initial-state_shifts_from_this_one_eV": [-0.02, 0.19], "correction_for_the_hole's_images_already_included_eV": 3.31}}], "agreement_of_the_functionals": {"shifts_whose_sign_they_agree_on": 5, "shifts_whose_sign_they_disagree_on": 1, "their_mean_span": "0.08 eV, or 17% of the shifts' mean size"}, "clean_face's_top_atoms'_binding_energies_in_r²SCAN_eV": ["F bonded to Al, 0.0 Å deep: 690.78", "Al bonded to 3 N and 2 F, 1.7 Å deep: 81.33", "F bonded to 2 Al, 0.5 Å deep: 692.13", "Al bonded to F and 3 N, 1.7 Å deep: 80.08", "Al bonded to F and 3 N, 1.8 Å deep: 80.69"], "structure": {"about": "In Å, with z along the outward normal. The atoms with lines are numbered, and the rest of the species and the slab's nearest atoms follow.", "cell_ang": [[10.752, 0.0, 0.0], [-5.376, 9.311, 0.0], [0.0, 0.0, 24.0]], "atoms": ["Ti1 0.00 0.00 0.00", "Cl2 1.17 -2.15 -0.70", "Cl3 -1.45 -0.84 1.37", "Al4 -1.25 2.31 -2.99", "F5 1.28 0.65 -1.42", "Al6 -3.97 3.86 -2.93", "Al7 -3.83 -2.43 -3.05", "F8 -4.05 -5.68 -1.32", "Cl 1.40 0.75 1.45", "Cl -1.17 2.04 -0.70", "Al -3.95 -5.46 -2.95", "F -3.93 3.93 -1.27", "Al 1.46 0.78 -3.13", "N -4.83 -3.90 -3.60", "N -2.12 -2.26 -3.77", "N -2.16 0.80 -3.64", "N -2.16 3.86 -3.56", "N 0.52 2.31 -3.63", "N -4.83 2.30 -3.58", "N -4.81 -0.87 -3.55", "F -2.75 -3.38 -1.76", "N -4.93 5.44 -3.50", "F -1.19 -0.78 -1.49", "Al 1.40 -2.32 -2.97", "N 0.56 -0.78 -3.67", "Al -1.42 -3.83 -3.04", "N 3.25 0.77 -3.62", "N -2.17 -5.44 -3.62", "F -6.67 2.45 -1.32", "Al -4.85 -3.89 -5.49", "Al -2.15 -2.32 -5.60", "Al -2.16 3.88 -5.46", "Al -6.63 2.33 -2.96", "Al -1.24 -0.74 -3.21"]}, "run_times": ["the ground state of a slab in VASP, in PBEsol and then r²SCAN and then HSE06, with its answer to a field (119 atoms): 844 s on 16 vCPUs (Intel Xeon).", "a core hole of a slab in VASP, in PBEsol and then r²SCAN and then HSE06, 8 runs (119 atoms): 445 to 1,090 s each on 16 vCPUs (AMD EPYC, Intel Xeon).", "a core hole of a slab in VASP, in r²SCAN and then HSE06 (119 atoms): 1,061 s on 16 vCPUs (AMD EPYC)."]}